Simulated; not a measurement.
{"series": "Wet etching by HF, with 1 further water molecule: Si–H, with H or SiH₃ on the centre", "what_changes": "the number of SiH₃ groups on the centre", "about": "These values are gathered from the members' own records, and the series may have further members that aren't given here. A pair of members is compared in the methods that have both. The methods disagree on it if two put it in opposite orders, each by more than any stated margin, and it's otherwise too close to tell if one is within that margin. Signs are counted likewise. A percentage is null where the mean size is within the margin. Agreement between methods doesn't show that they're right.", "quantities": [{"quantity": "the free-energy barrier at 25 °C, in kJ/mol, as the largest rise from the separate reactants, their complex or an intermediate", "methods_and_checks": ["Each cluster is a free molecule, whose name gives the bond that breaks after a dash, or as atoms 1 and 2 of its SMILES, and one step's rate isn't a film's etch rate. The functionals' values are def2-TZVPD single points by PySCF 2.15.1, in SMD water unless another continuum is named, on B3LYP-D4's structures, which a learned potential proposed, and with B3LYP-D4's vibrations. Any CCSD(T) is Psi4 1.11's DLPNO, with MP2's correction to the basis limit and ωB97M-V's solvation. The separate reactants are the cluster alone, and the etchant with its waters, each at 1 mol/L but for water, which is pure. Every method's barrier is along the path whose top is the lowest found by ωB97M-V, though it may start from a minimum beside that path, and every method's highest free energy is on that same path, which needn't be the lowest by the other methods. These calculations missed their check against measurements. ωB97M-V's barriers are 13 kJ/mol (17%) off on average for molecules in water, and order 49 of 53 clearly different pairs rightly, but its differences are about as far off as the measured ones are large. Against films' etch rates it's 27 kJ/mol (30%) off for Si, Ge and their compounds, and 44 (54%) too low for metals' oxides. It orders only 24 of 35 clear pairs of films rightly, and wrongly makes nitride faster than silica in dilute HF, and Ge slower than Si in H₂O₂."], "members": [{"member": "SiH(SiH₃)₂–H", "note": "Direct.", "ωB97M-V": 146.5, "PBE0-D3(BJ)": 143.0, "r²SCAN-D4": 132.8, "LC-ωPBE-D3(BJ)": 153.9, "CCSD(T)": 160.1, "ωB97M-V in C-PCM": 163.9}, {"member": "Si(SiH₃)₃–H", "note": "Direct.", "ωB97M-V": 153.4, "PBE0-D3(BJ)": 150.2, "r²SCAN-D4": 139.0, "LC-ωPBE-D3(BJ)": 162.8, "CCSD(T)": 168.6, "ωB97M-V in C-PCM": 170.5}], "agreement": {"margin": 4.0, "all methods": {"on_each_member's_sign": {"agree": 2, "disagree": 0}, "on_each_pair's_order": {"agree": 1, "disagree": 0}}, "PBE0-D3(BJ) against ωB97M-V": {"on_each_member's_sign": {"agree": 2, "disagree": 0}, "on_each_pair's_order": {"agree": 1, "disagree": 0}, "mean_difference": -3.35, "mean_absolute_difference_as_percent_of_the_mean_size": 2.2, "mean_absolute_difference_in_changes_between_members_as_percent_of_their_mean_size": 4.3}, "r²SCAN-D4 against ωB97M-V": {"on_each_member's_sign": {"agree": 2, "disagree": 0}, "on_each_pair's_order": {"agree": 1, "disagree": 0}, "mean_difference": -14.0, "mean_absolute_difference_as_percent_of_the_mean_size": 9.4, "mean_absolute_difference_in_changes_between_members_as_percent_of_their_mean_size": 10.1}, "LC-ωPBE-D3(BJ) against ωB97M-V": {"on_each_member's_sign": {"agree": 2, "disagree": 0}, "on_each_pair's_order": {"agree": 1, "disagree": 0}, "mean_difference": 8.4, "mean_absolute_difference_as_percent_of_the_mean_size": 5.6, "mean_absolute_difference_in_changes_between_members_as_percent_of_their_mean_size": 29.0}, "CCSD(T) against ωB97M-V": {"on_each_member's_sign": {"agree": 2, "disagree": 0}, "on_each_pair's_order": {"agree": 1, "disagree": 0}, "mean_difference": 14.4, "mean_absolute_difference_as_percent_of_the_mean_size": 9.6, "mean_absolute_difference_in_changes_between_members_as_percent_of_their_mean_size": 23.2}, "ωB97M-V in C-PCM against ωB97M-V": {"on_each_member's_sign": {"agree": 2, "disagree": 0}, "on_each_pair's_order": {"agree": 1, "disagree": 0}, "mean_difference": 17.2, "mean_absolute_difference_as_percent_of_the_mean_size": 11.5, "mean_absolute_difference_in_changes_between_members_as_percent_of_their_mean_size": 4.3}}}, {"quantity": "the path's highest free energy above the separate reactants at 25 °C, in kJ/mol", "methods_and_checks": ["Each cluster is a free molecule, whose name gives the bond that breaks after a dash, or as atoms 1 and 2 of its SMILES, and one step's rate isn't a film's etch rate. The functionals' values are def2-TZVPD single points by PySCF 2.15.1, in SMD water unless another continuum is named, on B3LYP-D4's structures, which a learned potential proposed, and with B3LYP-D4's vibrations. Any CCSD(T) is Psi4 1.11's DLPNO, with MP2's correction to the basis limit and ωB97M-V's solvation. The separate reactants are the cluster alone, and the etchant with its waters, each at 1 mol/L but for water, which is pure. Every method's barrier is along the path whose top is the lowest found by ωB97M-V, though it may start from a minimum beside that path, and every method's highest free energy is on that same path, which needn't be the lowest by the other methods. These calculations missed their check against measurements. ωB97M-V's barriers are 13 kJ/mol (17%) off on average for molecules in water, and order 49 of 53 clearly different pairs rightly, but its differences are about as far off as the measured ones are large. Against films' etch rates it's 27 kJ/mol (30%) off for Si, Ge and their compounds, and 44 (54%) too low for metals' oxides. It orders only 24 of 35 clear pairs of films rightly, and wrongly makes nitride faster than silica in dilute HF, and Ge slower than Si in H₂O₂."], "members": [{"member": "SiH(SiH₃)₂–H", "ωB97M-V": 146.5, "PBE0-D3(BJ)": 143.0, "r²SCAN-D4": 132.8, "LC-ωPBE-D3(BJ)": 153.9, "CCSD(T)": 160.1, "ωB97M-V in C-PCM": 163.9}, {"member": "Si(SiH₃)₃–H", "ωB97M-V": 153.4, "PBE0-D3(BJ)": 150.2, "r²SCAN-D4": 139.0, "LC-ωPBE-D3(BJ)": 162.8, "CCSD(T)": 168.6, "ωB97M-V in C-PCM": 170.5}], "agreement": {"margin": 4.0, "all methods": {"on_each_member's_sign": {"agree": 2, "disagree": 0}, "on_each_pair's_order": {"agree": 1, "disagree": 0}}, "PBE0-D3(BJ) against ωB97M-V": {"on_each_member's_sign": {"agree": 2, "disagree": 0}, "on_each_pair's_order": {"agree": 1, "disagree": 0}, "mean_difference": -3.35, "mean_absolute_difference_as_percent_of_the_mean_size": 2.2, "mean_absolute_difference_in_changes_between_members_as_percent_of_their_mean_size": 4.3}, "r²SCAN-D4 against ωB97M-V": {"on_each_member's_sign": {"agree": 2, "disagree": 0}, "on_each_pair's_order": {"agree": 1, "disagree": 0}, "mean_difference": -14.0, "mean_absolute_difference_as_percent_of_the_mean_size": 9.4, "mean_absolute_difference_in_changes_between_members_as_percent_of_their_mean_size": 10.1}, "LC-ωPBE-D3(BJ) against ωB97M-V": {"on_each_member's_sign": {"agree": 2, "disagree": 0}, "on_each_pair's_order": {"agree": 1, "disagree": 0}, "mean_difference": 8.4, "mean_absolute_difference_as_percent_of_the_mean_size": 5.6, "mean_absolute_difference_in_changes_between_members_as_percent_of_their_mean_size": 29.0}, "CCSD(T) against ωB97M-V": {"on_each_member's_sign": {"agree": 2, "disagree": 0}, "on_each_pair's_order": {"agree": 1, "disagree": 0}, "mean_difference": 14.4, "mean_absolute_difference_as_percent_of_the_mean_size": 9.6, "mean_absolute_difference_in_changes_between_members_as_percent_of_their_mean_size": 23.2}, "ωB97M-V in C-PCM against ωB97M-V": {"on_each_member's_sign": {"agree": 2, "disagree": 0}, "on_each_pair's_order": {"agree": 1, "disagree": 0}, "mean_difference": 17.2, "mean_absolute_difference_as_percent_of_the_mean_size": 11.5, "mean_absolute_difference_in_changes_between_members_as_percent_of_their_mean_size": 4.3}}}, {"quantity": "the free energy of the whole reaction with the neutral reagent, between separate molecules with no explicit water at 25 °C, in kJ/mol", "methods_and_checks": ["Each cluster is a free molecule, whose name gives the bond that breaks after a dash, or as atoms 1 and 2 of its SMILES, and one step's rate isn't a film's etch rate. The functionals' values are def2-TZVPD single points by PySCF 2.15.1, in SMD water unless another continuum is named, on B3LYP-D4's structures, which a learned potential proposed, and with B3LYP-D4's vibrations. Any CCSD(T) is Psi4 1.11's DLPNO, with MP2's correction to the basis limit and ωB97M-V's solvation. The separate reactants are the cluster alone, and the etchant with its waters, each at 1 mol/L but for water, which is pure.", "Against eight measured equilibria, ωB97M-V's net reactions are 28 kJ/mol (109%) too favourable for the four in which HF replaces a borate's OH, and 6 (47%) off on average for the rest.", "Against the NBS tables (Wagman et al., J. Phys. Chem. Ref. Data 11, Suppl. 2, 1982), ωB97M-V in SMD hydrates a lone HF 14 kJ/mol (43%) too weakly, and a water 4 kJ/mol (16%) too strongly, which by itself makes the side with HF too high."], "members": [{"member": "SiH(SiH₃)₂–H", "ωB97M-V": -73.3, "PBE0-D3(BJ)": -63.7, "r²SCAN-D4": -78.0, "LC-ωPBE-D3(BJ)": -67.9, "CCSD(T)": -70.8, "ωB97M-V in C-PCM": -77.9}, {"member": "Si(SiH₃)₃–H", "ωB97M-V": -65.8, "PBE0-D3(BJ)": -56.1, "r²SCAN-D4": -70.6, "LC-ωPBE-D3(BJ)": -60.0, "CCSD(T)": -62.2, "ωB97M-V in C-PCM": -70.2}], "agreement": {"margin": 4.0, "all methods": {"on_each_member's_sign": {"agree": 2, "disagree": 0}, "on_each_pair's_order": {"agree": 1, "disagree": 0}}, "PBE0-D3(BJ) against ωB97M-V": {"on_each_member's_sign": {"agree": 2, "disagree": 0}, "on_each_pair's_order": {"agree": 1, "disagree": 0}, "mean_difference": 9.65, "mean_absolute_difference_as_percent_of_the_mean_size": 13.9, "mean_absolute_difference_in_changes_between_members_as_percent_of_their_mean_size": 1.3}, "r²SCAN-D4 against ωB97M-V": {"on_each_member's_sign": {"agree": 2, "disagree": 0}, "on_each_pair's_order": {"agree": 1, "disagree": 0}, "mean_difference": -4.75, "mean_absolute_difference_as_percent_of_the_mean_size": 6.8, "mean_absolute_difference_in_changes_between_members_as_percent_of_their_mean_size": 1.3}, "LC-ωPBE-D3(BJ) against ωB97M-V": {"on_each_member's_sign": {"agree": 2, "disagree": 0}, "on_each_pair's_order": {"agree": 1, "disagree": 0}, "mean_difference": 5.6, "mean_absolute_difference_as_percent_of_the_mean_size": 8.1, "mean_absolute_difference_in_changes_between_members_as_percent_of_their_mean_size": 5.3}, "CCSD(T) against ωB97M-V": {"on_each_member's_sign": {"agree": 2, "disagree": 0}, "on_each_pair's_order": {"agree": 1, "disagree": 0}, "mean_difference": 3.05, "mean_absolute_difference_as_percent_of_the_mean_size": 4.4, "mean_absolute_difference_in_changes_between_members_as_percent_of_their_mean_size": 14.7}, "ωB97M-V in C-PCM against ωB97M-V": {"on_each_member's_sign": {"agree": 2, "disagree": 0}, "on_each_pair's_order": {"agree": 1, "disagree": 0}, "mean_difference": -4.5, "mean_absolute_difference_as_percent_of_the_mean_size": 6.5, "mean_absolute_difference_in_changes_between_members_as_percent_of_their_mean_size": 2.7}}}]}